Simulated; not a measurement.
{"formula": "ScGaO3", "space_group": "P6_3/mmc", "property": "dielectric response", "method": {"name": "r²SCAN perturbation theory, at 0 K", "program": "dft", "known_error": "In our tests against measurements, in r²SCAN, electronic permittivities under 5, in transition metals' compounds, were typically 10% off (4 crystals), and static ones from 20 to 40 were 16% off (20, mostly measured at room temperature)."}, "notes": ["The indices and the reflectance, at normal incidence, hold well below the gap and above the vibrations, and the polarisability is by Clausius and Mossotti's relation. A single permittivity is a mean over directions, and the single index and the reflectance follow from the mean electronic permittivity. The principal indices are listed lowest first, and the birefringence is their spread.", "Tensors have x along a and y in the plane of a and b, and a Born tensor is that of the atom at its site's listed position, with a row for each direction of the field. An element's sites are numbered in the structure's order.", "The listed frequencies are harmonic, at Γ and transverse, with each degenerate set given once. Stability away from Γ wasn't calculated.", "The remaining notes are on the crystal's structure and ground state.", "The gap in r²SCAN is typically 20 to 30% too narrow, by our tests."], "caution": "The crystal's structure or ground state is in some doubt; see the notes after the results.", "values": {"static_permittivity": 23.0, "electronic_permittivity": 4.12, "ionic_permittivity": 18.8, "refractive_index": 2.03, "principal_refractive_indices": [1.998, 2.047, 2.047], "birefringence": 0.049, "reflectance_below_the_gap": 0.116, "electronic_polarisability_Å3_per_formula_unit": 6.69, "static_permittivity_tensor": [[15.0, 0, 0], [0, 15.0, 0], [0, 0, 39.0]], "electronic_permittivity_tensor": [[4.19, 0, 0], [0, 4.19, 0], [0, 0, 3.99]], "born_charges_e": [{"site": "Sc", "mean": 3.85, "tensor": [[4.19, 0, 0], [0, 4.19, 0], [0, 0, 3.18]]}, {"site": "Ga", "mean": 3.14, "tensor": [[2.86, 0, 0], [0, 2.86, 0], [0, 0, 3.69]]}, {"site": "O1", "mean": -2.14, "tensor": [[-2.27, 0, 0], [0, -2.27, 0], [0, 0, -1.9]]}, {"site": "O2", "mean": -2.42, "tensor": [[-2.39, 0, 0], [0, -2.39, 0], [0, 0, -2.48]]}], "infrared_active_frequencies_cm-1": [149, 159, 343, 347, 566, 582], "permittivity_that_each_adds": [10.7, 0.45, 0.56, 6.27, 0.37, 0.47], "other_optical_frequencies_cm-1": [115, 122, 180, 228, 347, 417, 421, 433, 584, 661, 684, 692], "highest_polar_longitudinal_frequency_cm-1": 720}, "structure": {"cell": {"a": 3.286, "c": 11.755}, "sites": [["Sc", "2a", 0, 0, 0], ["Ga", "2c", "1/3", "2/3", 0.25], ["O", "2b", 0, 0, 0.25], ["O", "4f", "1/3", "2/3", 0.0841]], "relaxed_in": "r²SCAN", "starting_structure": "a calculated one from the Alexandria database"}, "ground_state": {"method": "r²SCAN", "program": "dft", "energy_above_hull_meV_per_atom": 14, "magnetic_order": "none"}, "notes_on_the_results": {"notes": ["Of the 18.8 that the ions add to the mean permittivity, 10.7 comes from the vibration at 149 cm⁻¹ (kinetic energy 67% O and 32% Sc) and 6.27 from that at 347 cm⁻¹ (72% O and 23% Sc). The polar vibrations' mean frequency, weighted by what each adds and taken over inverse squares, is 184 cm⁻¹.", "The lowest optical vibration's kinetic energy is 84% Ga and 16% O, and the highest one's 90% O and 10% Ga.", "The structure's symmetry forbids piezoelectricity.", "The remaining notes are on the crystal's structure and ground state.", "The crystal lies 14 meV per atom above another structure of this formula, one from the Materials Project in space group P6_3cm."]}, "run_times": {"this_property": ["r²SCAN DFPT Γ-point phonons, permittivity and Born charges with their ground state (10 atoms, 98 k-points, further k-points of its own for the field's response): 50 s on 4 vCPUs (AMD EPYC)."]}}